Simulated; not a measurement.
{"series": "Core levels of the products of the adsorption of H2O2 on TiN(111)", "what_changes": "how the surface is ended", "about": "These values are gathered from the members' own records, and the series may have further members that aren't given here. A pair of members is compared in the methods that have both. The methods disagree on it if two put it in opposite orders, each by more than any stated margin, and it's otherwise too close to tell if one is within that margin. Signs are counted likewise. A percentage is null where the mean size is within the margin. Agreement between methods doesn't show that they're right.", "quantities": [{"quantity": "O 1s binding energy from the Fermi level, in eV", "methods_and_checks": ["Plane-wave PAW DFT in VASP 6.6.1, as the difference of total energies with and without a core hole, corrected on a surface for the hole's periodic images. Each functional takes the same structure, which r²SCAN+rVV10 in our DFT code relaxed, mostly from a learned potential's proposal. Each element's binding energies are tied to one measured line, so the functionals' agreement on their size shows little, and it's their changes between members that test them. The runs have a frozen core, and on our test molecules r²SCAN's 2p shifts of Al, Si, P and S were on average 6 to 7% larger than all-electron PySCF's, by up to 0.6 eV, and some metals' were off by as large a share or more. A small shift whose initial- and final-state parts nearly cancel can be off by a larger one. A member with unlike atoms of an element gives the sort that its note names. Unless the quantity names an element, that atom can be of another element from one member to the next, as the one that binds comes first. Outside metals each face has its own zero, its vacuum level, so a change of binding energy between faces includes that of their potentials, and spectra wouldn't show it as it stands. Members can differ in their site and coverage, and their own records have the known errors."], "members": [{"member": "TiN(111), with a full layer of NH in the places of the next N", "note": "1s of O, bonded to Ti of the surface; its sort is unchecked against measurements", "r²SCAN": 529.37, "RPBE": 529.32, "PBEsol": 529.48}, {"member": "TiN(111), with a full layer of O in the places of the next N, and H on one O in three", "note": "1s of O in OH, bonded to H, and to Ti of the surface; its sort is unchecked against measurements", "r²SCAN": 531.82, "RPBE": 531.65, "PBEsol": 531.74}], "agreement": {"margin": 0.1, "all methods": {"on_each_member's_sign": {"agree": 2, "disagree": 0}, "on_each_pair's_order": {"agree": 1, "disagree": 0}}, "RPBE against r²SCAN": {"on_each_member's_sign": {"agree": 2, "disagree": 0}, "on_each_pair's_order": {"agree": 1, "disagree": 0}, "mean_difference": -0.11, "mean_absolute_difference_as_percent_of_the_mean_size": 0.0, "mean_absolute_difference_in_changes_between_members_as_percent_of_their_mean_size": 4.9}, "PBEsol against r²SCAN": {"on_each_member's_sign": {"agree": 2, "disagree": 0}, "on_each_pair's_order": {"agree": 1, "disagree": 0}, "mean_difference": 0.015, "mean_absolute_difference_as_percent_of_the_mean_size": 0.0, "mean_absolute_difference_in_changes_between_members_as_percent_of_their_mean_size": 7.8}}}, {"quantity": "shift from free H2O2's O bonded to H and O, in eV", "methods_and_checks": ["Plane-wave PAW DFT in VASP 6.6.1, as the difference of total energies with and without a core hole, corrected on a surface for the hole's periodic images. Each functional takes the same structure, which r²SCAN+rVV10 in our DFT code relaxed, mostly from a learned potential's proposal. Each element's binding energies are tied to one measured line, so the functionals' agreement on their size shows little, and it's their changes between members that test them. The runs have a frozen core, and on our test molecules r²SCAN's 2p shifts of Al, Si, P and S were on average 6 to 7% larger than all-electron PySCF's, by up to 0.6 eV, and some metals' were off by as large a share or more. A small shift whose initial- and final-state parts nearly cancel can be off by a larger one. A member with unlike atoms of an element gives the sort that its note names. Unless the quantity names an element, that atom can be of another element from one member to the next, as the one that binds comes first. Outside metals each face has its own zero, its vacuum level, so a change of binding energy between faces includes that of their potentials, and spectra wouldn't show it as it stands. Members can differ in their site and coverage, and their own records have the known errors."], "members": [{"member": "TiN(111), with a full layer of NH in the places of the next N", "note": "1s of O, bonded to Ti of the surface; counted from free H2O2's O bonded to H and O; its sort is unchecked against measurements", "r²SCAN": -9.07, "RPBE": -9.13, "PBEsol": -8.95}, {"member": "TiN(111), with a full layer of O in the places of the next N, and H on one O in three", "note": "1s of O in OH, bonded to H, and to Ti of the surface; counted from free H2O2's O bonded to H and O; its sort is unchecked against measurements", "r²SCAN": -5.57, "RPBE": -5.85, "PBEsol": -5.68}], "agreement": {"margin": 0.1, "all methods": {"on_each_member's_sign": {"agree": 2, "disagree": 0}, "on_each_pair's_order": {"agree": 1, "disagree": 0}}, "RPBE against r²SCAN": {"on_each_member's_sign": {"agree": 2, "disagree": 0}, "on_each_pair's_order": {"agree": 1, "disagree": 0}, "mean_difference": -0.17, "mean_absolute_difference_as_percent_of_the_mean_size": 2.3, "mean_absolute_difference_in_changes_between_members_as_percent_of_their_mean_size": 6.3}, "PBEsol against r²SCAN": {"on_each_member's_sign": {"agree": 2, "disagree": 0}, "on_each_pair's_order": {"agree": 1, "disagree": 0}, "mean_difference": 0.005, "mean_absolute_difference_as_percent_of_the_mean_size": 1.6, "mean_absolute_difference_in_changes_between_members_as_percent_of_their_mean_size": 6.6}}}, {"quantity": "shift from the substrate's own line, of a surface atom that the species has changed, in eV", "methods_and_checks": ["Plane-wave PAW DFT in VASP 6.6.1, as the difference of total energies with and without a core hole, corrected on a surface for the hole's periodic images. Each functional takes the same structure, which r²SCAN+rVV10 in our DFT code relaxed, mostly from a learned potential's proposal. Each element's binding energies are tied to one measured line, so the functionals' agreement on their size shows little, and it's their changes between members that test them. The runs have a frozen core, and on our test molecules r²SCAN's 2p shifts of Al, Si, P and S were on average 6 to 7% larger than all-electron PySCF's, by up to 0.6 eV, and some metals' were off by as large a share or more. A small shift whose initial- and final-state parts nearly cancel can be off by a larger one. A member with unlike atoms of an element gives the sort that its note names. Unless the quantity names an element, that atom can be of another element from one member to the next, as the one that binds comes first. Outside metals each face has its own zero, its vacuum level, so a change of binding energy between faces includes that of their potentials, and spectra wouldn't show it as it stands. Members can differ in their site and coverage, and their own records have the known errors."], "members": [{"member": "TiN(111), with a full layer of NH in the places of the next N", "note": "2p3/2 of surface Ti bonded to 3 N, and to O of the species; its sort is unchecked against measurements", "r²SCAN": 0.65, "RPBE": 0.48, "PBEsol": 0.4}, {"member": "TiN(111), with a full layer of O in the places of the next N, and H on one O in three", "note": "2p3/2 of surface Ti bonded to 3 O, and to 2 O of the species; its sort is unchecked against measurements", "r²SCAN": 1.51, "RPBE": 1.34, "PBEsol": 1.3}], "agreement": {"margin": 0.1, "all methods": {"on_each_member's_sign": {"agree": 2, "disagree": 0}, "on_each_pair's_order": {"agree": 1, "disagree": 0}}, "RPBE against r²SCAN": {"on_each_member's_sign": {"agree": 2, "disagree": 0}, "on_each_pair's_order": {"agree": 1, "disagree": 0}, "mean_difference": -0.17, "mean_absolute_difference_as_percent_of_the_mean_size": 15.7, "mean_absolute_difference_in_changes_between_members_as_percent_of_their_mean_size": 0.0}, "PBEsol against r²SCAN": {"on_each_member's_sign": {"agree": 2, "disagree": 0}, "on_each_pair's_order": {"agree": 1, "disagree": 0}, "mean_difference": -0.23, "mean_absolute_difference_as_percent_of_the_mean_size": 21.3, "mean_absolute_difference_in_changes_between_members_as_percent_of_their_mean_size": 4.7}}}]}